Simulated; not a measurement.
{"formula": "Cs2LiPO4", "space_group": "Cmc2_1", "property": "dielectric response", "method": {"name": "r²SCAN perturbation theory, at 0 K", "program": "dft", "known_error": "In our tests against measurements, in r²SCAN, electronic permittivities of main-group and closed-shell compounds were typically 4% too high (65 crystals), and static ones under 20 were 4% off (85, mostly measured at room temperature)."}, "notes": ["The indices and the reflectance, at normal incidence, hold well below the gap and above the vibrations, and the polarisability is by Clausius and Mossotti's relation. A single permittivity is a mean over directions, and the single index and the reflectance follow from the mean electronic permittivity. The principal indices are listed lowest first, and the birefringence is their spread.", "Tensors have x along a and y in the plane of a and b, and a Born tensor is that of the atom at its site's listed position, with a row for each direction of the field. An element's sites are numbered in the structure's order.", "The listed frequencies are harmonic, at Γ and transverse, with each degenerate set given once. Stability away from Γ wasn't calculated.", "The static permittivity is for a cell that keeps its shape, so it leaves out any part from a piezoelectric strain.", "The remaining notes are on the crystal's structure and ground state.", "The gap in r²SCAN is typically 20 to 30% too narrow, by our tests."], "structure": {"cell": {"a": 5.831, "b": 12.094, "c": 8.043}, "sites": [["Cs", "4a", 0, 0.0746, 0], ["Cs", "4a", 0, 0.3962, 0.1411], ["Li", "4a", 0, 0.209, 0.4114], ["P", "4a", 0, 0.2957, 0.697], ["O", "4a", 0, 0.1705, 0.6522], ["O", "4a", 0, 0.358, 0.5282], ["O", "8b", 0.2177, 0.3253, 0.7976]], "relaxed_in": "r²SCAN", "starting_structure": "a calculated one from the Open Quantum Materials Database"}, "values": {"static_permittivity": 7.42, "electronic_permittivity": 2.65, "ionic_permittivity": 4.76, "refractive_index": 1.63, "principal_refractive_indices": [1.621, 1.627, 1.638], "birefringence": 0.017, "reflectance_below_the_gap": 0.057, "electronic_polarisability_Å3_per_formula_unit": 12.0, "static_permittivity_tensor": [[6.59, 0, 0], [0, 8.23, 0], [0, 0, 7.42]], "electronic_permittivity_tensor": [[2.68, 0, 0], [0, 2.65, 0], [0, 0, 2.63]], "born_charges_e": [{"site": "Cs1", "mean": 1.37, "tensor": [[1.49, 0, 0], [0, 1.28, -0.07], [0, -0.06, 1.32]]}, {"site": "Cs2", "mean": 1.36, "tensor": [[1.41, 0, 0], [0, 1.3, -0.02], [0, 0, 1.38]]}, {"site": "Li", "mean": 1.06, "tensor": [[1.13, 0, 0], [0, 0.87, 0.05], [0, 0.1, 1.18]]}, {"site": "P", "mean": 3.08, "tensor": [[3.12, 0, 0], [0, 3.06, -0.08], [0, -0.08, 3.08]]}, {"site": "O1", "mean": -1.73, "tensor": [[-1.46, 0, 0], [0, -2.31, -0.22], [0, -0.16, -1.43]]}, {"site": "O2", "mean": -1.73, "tensor": [[-1.45, 0, 0], [0, -1.61, 0.47], [0, 0.37, -2.11]]}, {"site": "O3", "mean": -1.71, "tensor": [[-2.12, -0.17, -0.44], [-0.18, -1.3, -0.09], [-0.44, -0.08, -1.71]]}], "infrared_active_frequencies_cm-1": [46, 57, 61, 76, 78, 79, 82, 94, 103, 111, 116, 143, 158, 181, 184, 208, 360, 365, 390, 415, 422, 427, 468, 499, 542, 550, 557, 579, 595, 917, 919, 977, 988, 1006, 1008, 1050], "permittivity_that_each_adds": [0.02, 0.0, 0.05, 0.4, 0.02, 0.01, 0.02, 1.21, 1.12, 0.05, 0.82, 0.0, 0.11, 0.0, 0.0, 0.02, 0.06, 0.0, 0.02, 0.05, 0.01, 0.21, 0.17, 0.01, 0.03, 0.04, 0.02, 0.0, 0.0, 0.0, 0.0, 0.01, 0.09, 0.08, 0.09, 0.01], "other_optical_frequencies_cm-1": [55, 78, 111, 157, 190, 378, 403, 576, 1014], "highest_polar_longitudinal_frequency_cm-1": 1065}, "ground_state": {"method": "r²SCAN", "program": "dft", "energy_above_hull_meV_per_atom": 0, "magnetic_order": "none"}, "notes_on_the_results": {"notes": ["Of the 4.76 that the ions add to the mean permittivity, 1.21 comes from the vibration at 94 cm⁻¹ (kinetic energy 41% O, 40% Cs and 16% P), 1.12 from that at 103 cm⁻¹ (46% O, 29% Cs and 22% P) and 0.82 from that at 116 cm⁻¹ (56% O, 23% Cs and 17% P). The lowest vibration that adds 0.1 or more is at 76 cm⁻¹ (86% Cs and 10% O), and adds 0.40. The polar vibrations' mean frequency, weighted by what each adds and taken over inverse squares, is 110 cm⁻¹. That leaves out those under 76 cm⁻¹, which together add only 0.07.", "The lowest optical vibration's kinetic energy is 93% Cs, and the highest one's 56% O and 44% P."]}, "run_times": {"this_property": ["r²SCAN DFPT Γ-point phonons, permittivity and Born charges with their ground state (16 atoms, 45 k-points, further k-points of its own for the field's response): 37 s on 16 vCPUs (AMD EPYC)."]}}